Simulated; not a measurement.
{"material": "amorphous Al₅₅Hf₂₄Si₂₁ oxynitride with 28% N", "nominal_atomic_percent": {"Al": 21.88, "Hf": 9.55, "N": 16.86, "O": 43.35, "Si": 8.36}, "how_its_cells_were_made": "The learned potential PET-MAD-S 1.6 cooled 6 melts of about 100 atoms (starting temperature 4000 to 4500 K) at 88 to 99 K/ps, with its pressure corrected to DFT's, to 45% of their starting temperature, and then to 300 K in a few ps. VASP, in r²SCAN+rVV10 without spin, then relaxed each glass's atoms and volume at 0 K. Springs kept the hot anions from pairing. So fast a quench leaves more disorder than a real glass has, and the composition may really crystallise or unmix.", "cell": "Number 2 of 6. One cell's values scatter about the glass's.", "atoms_in_the_cell": {"Al": 21, "Hf": 10, "N": 17, "O": 42, "Si": 8}, "structure": {"method": "A learned potential's quench, last relaxed in r²SCAN+rVV10 by our DFT code.", "cubic_cell_side_angstrom": 10.508, "positions_angstrom": {"Al": [[6.98, 1.77, 3.36], [2.98, 8.94, 4.18], [8.45, 6.89, 2.94], [0.75, 9.69, 9.73], [1.55, 3.71, 4.04], [4.27, 5.2, 7.7], [1.84, 0.73, 4.88], [10.46, 6.74, 0.57], [0.04, 8.74, 5.56], [0.51, 1.52, 2.84], [0.72, 3.95, 0.87], [2.19, 6.11, 5.67], [8.5, 9.49, 0.14], [7.74, 9.07, 5.04], [9.0, 3.7, 3.22], [4.41, 8.66, 10.28], [6.05, 0.05, 8.76], [9.27, 1.73, 9.21], [5.81, 6.13, 1.51], [5.5, 0.91, 0.69], [1.72, 1.97, 9.69]], "Hf": [[4.28, 3.42, 10.27], [0.47, 3.82, 8.03], [5.36, 0.54, 5.67], [9.42, 5.9, 5.68], [0.39, 8.94, 2.46], [7.86, 4.38, 0.36], [5.38, 7.36, 4.77], [8.81, 1.27, 5.79], [6.26, 9.19, 2.22], [2.73, 6.17, 2.69]], "N": [[7.22, 0.32, 4.58], [0.28, 3.32, 2.68], [5.69, 3.98, 8.05], [0.8, 7.12, 6.22], [6.78, 1.14, 7.36], [6.06, 8.89, 6.05], [5.27, 1.73, 9.54], [5.48, 6.51, 7.25], [2.2, 2.82, 8.11], [0.05, 2.86, 9.89], [4.89, 9.18, 8.57], [1.74, 5.66, 0.95], [1.01, 5.99, 8.9], [1.19, 9.51, 4.4], [6.99, 7.77, 3.67], [3.11, 4.74, 6.42], [7.58, 5.62, 9.12]], "O": [[7.69, 5.25, 6.4], [9.19, 9.8, 6.1], [3.15, 3.8, 3.18], [4.72, 6.13, 2.89], [3.08, 7.59, 10.07], [2.34, 8.1, 2.61], [4.72, 8.97, 3.63], [0.06, 0.25, 1.83], [9.01, 7.73, 10.16], [5.63, 7.72, 0.79], [7.83, 3.12, 2.01], [1.99, 0.32, 9.85], [4.33, 2.1, 6.53], [2.42, 1.35, 3.15], [9.6, 0.03, 9.71], [1.51, 5.48, 4.14], [0.04, 1.32, 4.59], [9.38, 6.93, 7.68], [4.58, 9.96, 0.96], [2.39, 3.1, 0.4], [3.39, 10.41, 5.29], [7.54, 5.96, 1.66], [9.23, 7.83, 4.67], [3.57, 5.18, 9.35], [8.17, 2.7, 4.44], [9.73, 5.07, 0.57], [5.66, 4.61, 0.59], [0.67, 8.46, 0.48], [5.1, 1.93, 3.91], [7.32, 8.24, 8.29], [8.35, 9.06, 1.83], [6.59, 0.71, 2.03], [10.08, 7.09, 2.28], [9.65, 2.12, 7.5], [7.74, 2.72, 9.4], [0.73, 8.78, 8.24], [8.88, 5.34, 3.83], [6.97, 10.25, 10.23], [3.3, 7.3, 4.96], [4.49, 2.23, 1.48], [0.02, 4.36, 6.14], [2.05, 2.53, 5.37]], "Si": [[0.52, 7.25, 7.87], [3.8, 2.31, 2.96], [5.8, 8.18, 7.59], [8.27, 7.11, 8.88], [3.03, 3.02, 6.63], [2.37, 6.17, 9.94], [6.37, 2.46, 8.4], [6.72, 5.3, 7.69]]}}, "density": {"method": "The volume that VASP's r²SCAN+rVV10 gave after the learned potential's quench.", "known_error": "It was 4% from the measured density (root mean square) in 45 oxide glasses and dense films.", "g_per_cm3": 4.99}, "thermal_conductivity": {"method": "Calculated by the harmonic theory of Allen and Feldman, in r²SCAN+rVV10 without spin, by our plane-wave PAW DFT code. That relaxed the cell's atoms again at its volume, to 0.003 eV/Å, and found its force constants by perturbation theory, at 500 eV and Γ. They were interpolated to 4×4×4 wavevectors, with the long-ranged forces of the Born charges. A mode's diffusivity sums its couplings to the others by the heat flux, and we gave that sum's delta function a Gaussian's standard deviation of 1.5 meV, which is four spacings of the lower half of the modes. The modes have Bose–Einstein statistics, and the structure is frozen at every temperature. Anharmonicity, the long free paths of sound waves, any electrons' heat and a film's interfaces are left out.", "known_error": "It usually reads low, and it failed its check on films. For about 55 bulk oxide glasses at room temperature, it gave a median 0.8 of the measured value, and 0.65 to 1.1 for eight in ten. About a quarter of those were measured as diffusivities, which we multiplied by our own heat capacities. For 19 oxide and nitride films the median was 0.8 too, but that range was 0.5 to 1.6, and it predicted the changes between one laboratory's films no better than assuming none. In–Zn and In–Ga–Zn oxides read 0.45 to 0.75, and no oxide of Hf or Zr could be checked. Other temperatures are nearly unchecked, and the cold values can be much lower still, as Si₃N₄'s was at 100 K.", "cautions": ["Some of these results are doubtful; see the notes after them."], "at_300_k_w_per_m_k": 0.903, "along_x_y_and_z_at_300_k_w_per_m_k": [0.917, 0.996, 0.797], "by_temperature_w_per_m_k": {"100 K": 0.356, "150 K": 0.547, "200 K": 0.7, "250 K": 0.816, "300 K": 0.903, "400 K": 1.02, "500 K": 1.09, "600 K": 1.13}, "notes_on_the_results": {"cautions": ["In this cell, some interpolated modes away from Γ are imaginary, and are left out."]}}, "dielectric_response": {"method": "Perturbation theory in r²SCAN+rVV10 by our DFT code, on a shifted 2×2×2 mesh, with the ions' part from the harmonic modes at Γ. One soft mode can dominate that part in a cell.", "known_error": "These weren't themselves checked against measurements. In 356 oxide cells both constants were a median 2% above those of a method in VASP, whose static constant erred by about 25% against measured oxides. That one was 1.6 to 1.8 times too high for five of nine films with much La or Zr, and only 0.4 to 0.6 of the four highest measured constants, those of Nb₂O₅, SrTa₂O₆, LaLuO₃ and a bismuth borate.", "electronic_dielectric_constant": 3.63, "static_dielectric_constant": 11.7, "mean_born_charges_e": {"Al": 2.8, "Hf": 4.56, "N": -2.44, "O": -2.11, "Si": 3.19}}, "run_times": ["r²SCAN+rVV10 relaxation, perturbation theory with a field and Allen–Feldman sums in our DFT code (98 atoms): 517 s on 16 vCPUs (AMD EPYC)."]}